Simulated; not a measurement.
{"formula": "AgVO(AsO4)", "space_group": "C2/c", "property": "relaxed structure and formation energy", "method": {"name": "r²SCAN+U (U = 1 eV on V)", "program": "dft", "known_error": "On oxides and halides with a U in our tests, it missed measured formation enthalpies by 0.03 eV per atom and volumes by 1% on average. Its competing phases and elements may have used any of our builds. Put on one zero, their energies agreed within 0.13 meV per atom in nine of ten, but about one magnetic run in fifty ended in another state."}, "notes": ["A learned potential took the relaxation's first steps, and DFT finished it. No distortion of lower symmetry was looked for, except any that an order of spins or orbitals brings, so the crystal may be unstable against one.", "The hull is built from a list of measured and predicted phases of these elements, in the same method. Most of those were relaxed by a learned potential and then loosely by DFT, which in a few left the potential's cell as it was.", "The energies of the metals with a U, and of O₂, F₂ and Cl₂, each have a shift that is fitted to measured formation enthalpies.", "A label such as O1 counts that element's sites, in the structure's order.", "The formation energy is relative to fcc Ag, V's fitted energy, black As (not its usual form) and O₂'s fitted energy.", "Its gap is called direct or indirect in the zone of the magnetic cell, which is twice as large as the crystal's primitive cell and folds its bands.", "In our tests on six oxides and oxyhalides of Ti or V with one d electron, the gap in r²SCAN with a U was 0.1 to 0.7 eV too narrow in three, but about 0.8 too wide in the three whose measured gaps are only 0.1 to 0.2 eV.", "r²SCAN+U can choose the wrong magnetic order, or give one to a crystal that really has none.", "A U can give moments to a compound with one d electron that really has none, as it does the metal SrVO₃, and VO₂, whose ions really pair."], "caution": "Some of these results are doubtful; see the notes after them.", "values": {"formation_energy_eV_per_atom": -1.619, "energy_above_hull_meV_per_atom": 14, "band_gap_eV": 0.68, "gap_is_direct": false, "least_direct_gap_eV": 0.7, "density_g_per_cm3": 5.45, "volume_Å3_per_atom": 11.95, "magnetic_order": "antiferromagnetic", "kind_of_order_is_decided_in_this_method": false, "net_moment_μB_per_formula_unit": 0.0, "dimensions_of_bonding": 3, "is_polar": false, "nearest_neighbours_Å": {"As–O": 1.69, "V–O": 1.82, "Ag–O": 2.42}, "neighbours": {"Ag": "7 O at 2.42 to 2.62 Å", "V": "6 O (2 at 1.82 and 4 at 2.01 Å) [VO₆ octahedron, uneven bonds]", "As": "4 O (2 at 1.69 and 2 at 1.70 Å) [AsO₄ tetrahedron]", "O1": "2 V at 1.82 Å (149° apart) and 1 Ag at 2.44 Å", "O2": "1 As at 1.70 Å, 1 V at 2.01 Å (As–O–V 125°) and 2 Ag at 2.42 and 2.62 Å", "O3": "1 As at 1.69 Å, 1 V at 2.01 Å (As–O–V 143°) and 1 Ag at 2.55 Å"}, "shortest_distances_of_other_pairs_Å": {"Ag–V": 3.41, "V–V": 3.51}, "lowest_mixture_of_other_formulas": [{"formula": "Ag2VO2(AsO4)", "space_group": "P-1", "share_of_atoms": 0.417, "formation_energy_eV_per_atom": -1.41, "structure_is_from": "the Materials Project"}, {"formula": "V2O2(AsO4)", "space_group": "P2_12_12_1", "share_of_atoms": 0.375, "formation_energy_eV_per_atom": -2.12, "structure_is_from": "the Materials Project"}, {"formula": "AgAsO3", "space_group": "R-3", "share_of_atoms": 0.208, "formation_energy_eV_per_atom": -1.075, "structure_is_from": "the Materials Project"}], "energy_above_that_mixture_meV_per_atom": -13}, "structure": {"cell": {"a": 6.691, "b": 8.902, "c": 7.015, "beta": 113.73}, "sites": [["Ag", "4e", 0, 0.3289, 0.25], ["V", "4a", 0, 0, 0], ["As", "4e", 0, 0.6864, 0.25], ["O", "4e", 0, 0.0547, 0.25], ["O", "8f", 0.1081, 0.2047, 0.6161], ["O", "8f", 0.1913, 0.4282, 0.9176]], "relaxed_in": "r²SCAN+U (U = 1 eV on V)", "before_relaxation": {"source": "a calculated one from the Alexandria database", "space_group": "C2/c", "cell": {"a": 6.839, "b": 9.034, "c": 7.167, "beta": 114.14}, "sites": [["Ag", "4e", 0, 0.3275, 0.25], ["V", "4a", 0, 0, 0], ["As", "4e", 0, 0.6859, 0.25], ["O", "4e", 0, 0.0538, 0.25], ["O", "8f", 0.107, 0.2054, 0.615], ["O", "8f", 0.1914, 0.4307, 0.9157]]}}, "notes_on_the_results": {"notes": ["Through its 7 O, Ag shares edges with 2 Ag, 4 V and 1 As, and corners with 4 As. Through its 6 O, V shares edges with 4 Ag, and corners with 2 V (V–O–V 149°) and 4 As. Through its 4 O, As shares an edge with 1 Ag, and corners with 4 Ag and 4 V.", "The crystal lies 14 meV per atom above another structure of this formula, one built by analogy with a form of NaVAsO₅, in space group P2_1/c. That structure has a formation energy of −1.634 eV per atom and 12.2 Å³ per atom, and is listed with 32 atoms in its primitive cell. On its own mesh of k-points, that structure's gap is 1.5 eV in r²SCAN+U (a full calculation may find another magnetic order, and a gap that differs by about 1 eV).", "The magnetic order is undecided, since the lowest states are too close to rank with confidence.", "Occupations of the d shells' natural orbitals, out of 1 for each spin, with U = 1 eV on V: V, majority 0.98, 0.35, 0.28, 0.26, 0.24 and minority 0.31, 0.24, 0.18 × 2, 0.09.", "The electrons with a U may settle in several states, and this is the lowest that a search found in this cell."]}, "run_times": {"relaxation_and_ground_state": ["The learned potential PET-OMat, first guess at the structure, which DFT may not use (16 atoms): 10 s on 4 vCPUs (AMD EPYC).", "r²SCAN+U single point, 5 runs: from 10 s (16 atoms, 96 k-points, light settings) to 26 s (16 atoms, 48 k-points, spin-polarised) on 4 vCPUs (AMD EPYC), summing to 85 s.", "r²SCAN+U single point, 17 runs (spin-polarised): from 7 s (16 atoms, 96 k-points, light settings) to 49 s (32 atoms, 120 k-points) on 16 vCPUs (AMD EPYC), summing to 6.3 min.", "r²SCAN+U search for the lowest filling of the orbitals, 2 runs (spin-polarised, light settings): 25 s (16 atoms, 18 k-points) and 32 s (32 atoms, 8 k-points) on 4 vCPUs (AMD EPYC).", "r²SCAN+U relaxation (16 atoms, 100 k-points, spin-polarised, 7 steps): 20 s on 16 vCPUs (AMD EPYC).", "r²SCAN+U single point with band energies, 3 runs (32 atoms, 120 k-points, spin-polarised): from 35 s (bands at 11 k-points) to 71 s (bands at 136 k-points) on 16 vCPUs (AMD EPYC), summing to 2.4 min.", "Together these used 2.6 vCPU-hours."]}}